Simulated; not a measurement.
{"formula": "CaP", "space_group": "P-62m", "property": "point defect", "of": {"defect": "Si on P's site", "site": ["P", "2e", 0, 0, 0.3042]}, "method": {"name": "HSE06 supercell at one k-point, with the atoms held where r²SCAN left them after a search in PBEsol, and corrected for its size", "program": "VASP 6.6.1, with our DFT code for the band gap and the permittivities, and pydefect 0.10.1 for the correction"}, "notes": ["Each charge's spin was chosen at a k-point that splits degenerate levels, and in PBEsol unless another came close there, so a higher one may be the true one. Only the nearest neighbours are listed, so longer bonds may be left out."], "structure": {"cell": {"a": 7.638, "c": 5.724}, "sites": [["Ca", "3f", 0.3083, 0, 0], ["Ca", "3g", 0.6428, 0, 0.5], ["P", "2e", 0, 0, 0.3042], ["P", "4h", "1/3", "2/3", 0.2007]], "relaxed_in": "r²SCAN", "starting_structure": "a calculated one from the Materials Project"}, "values": {"host_band_gap_eV": 1.0, "stable_charges": [1, 0, -1], "transition_levels": [{"charges": "+1/0", "above_valence_band_eV": 0.13, "below_conduction_band_eV": 0.87}, {"charges": "0/-1", "above_valence_band_eV": 0.57, "below_conduction_band_eV": 0.43}]}, "ground_state": {"method": "r²SCAN", "program": "our DFT code", "energy_above_hull_meV_per_atom": 0, "magnetic_order": "none"}, "notes_on_the_results": {"notes": ["Charges from +3 to −1 were calculated, in a supercell of 48 atoms whose images lie 9.5 Å apart. There, at one mean-value k-point, away from Γ, VASP relaxed 15 defect structures with PBEsol, and then, with r²SCAN, the best at each charge that the defect held. A relaxation stops, often at its first step in the second functional, once it is predicted to gain under 4 meV more in the first or 8 meV in the second, and that gain is counted. One that runs out of steps may have up to 50 meV left. The size correction (after Kumagai and Oba) uses a static permittivity of 10.0 to 15.3 by axis. Of two sites it is on the one that is lowest at a charge of −1, by 0.00 eV in PBEsol. Its other charges were started only there, and on another site its levels may differ.", "VASP then ran HSE06 on four of the defect's structures and on the perfect cell, with the atoms held. Those are the states that were stable in r²SCAN or might become so, and the hybrid hasn't tested any other charge. The valence-band top is the perfect cell's highest level, moved by r²SCAN's step from its k-point to the true top, and the gap of 1.0 eV is HSE06's by our DFT code.", "As the Fermi level rises through the gap, the defect's charge goes from +1 to 0, then −1. (+1/0) lies 0.13 eV above the valence-band top and 0.87 eV below the conduction-band bottom. (0/−1) lies 0.57 eV above the valence-band top and 0.43 eV below the conduction-band bottom.", "Counting from the valence-band top, the study from r²SCAN's energies, in the same gap, has (+1/0) at 0.17 eV; (0/−1) at 0.58 eV.", "At a charge of −1, it has 1 P at 2.28 Å, where P had 1 P at 2.24 Å. At a charge of 0, with one unpaired electron and 51% of the atoms' spin on one Si and one P, it has 1 P at 2.22 Å, where P had 1 P at 2.24 Å. At a charge of +1, with two unpaired electrons and 51% of the atoms' spin on one Si and one P, it has 1 P at 2.17 Å, where P had 1 P at 2.24 Å.", "The remaining notes are on the crystal's structure and ground state.", "At its size, the gap in r²SCAN is typically 20 to 40% too narrow, by our tests, and can be under half the real one."], "on_the_method": {"known_error": "Only two deep acceptors' levels were checked, which were 0.06 and 0.13 eV deeper than measured."}}, "run_times": {"this_property": ["Our DFT code, r²SCAN single point (12 atoms, 36 k-points): 12 s on 4 vCPUs (Intel Xeon).", "Our DFT code, HSE06 single point with band energies (12 atoms, 80 k-points, bands at 2 k-points): 78 s on 16 vCPUs (Intel Xeon).", "Our DFT code, r²SCAN single point with band energies (12 atoms, 80 k-points, bands at 4 k-points): 11 s on 4 vCPUs (Intel Xeon).", "Our DFT code, r²SCAN DFPT Γ-point phonons, permittivity and Born charges with their ground state (12 atoms, 96 k-points, 288-point k-mesh for the density and further k-points of its own for the field's response): 81 s on 16 vCPUs (AMD EPYC).", "pydefect, finite-size charge corrections, 37 runs: 2 to 5 s each on 4 vCPUs (AMD EPYC), summing to 1.9 min.", "Its runs, timed or not, include those on the perfect crystal, and the semilocal search for the defect's structures."]}}